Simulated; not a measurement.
{"formula": "LiCaBiCl6", "space_group": "P-31c", "property": "Bader charges", "method": {"name": "r²SCAN+rVV10, with Bader's analysis of the density", "program": "our DFT code", "known_error": "In our tests on over 100 crystals, our DFT code's and VASP's mean charges of an element differed by 0.01 e in the median, and by about 0.3 e at most, in perchlorates, where our DFT code's match a calculation with all the electrons."}, "notes": ["A Bader charge is not an oxidation state: in a salt it's usually smaller, and in an alloy it also counts how the atoms share the space.", "Our own script averages the atoms' charges, and gives any maximum of the density on a bond between two like atoms of a non-metal or metalloid to those atoms.", "The values leave out spin–orbit coupling.", "The remaining notes are on the crystal's structure and ground state.", "Without spin–orbit coupling, the gap in r²SCAN+rVV10 of a compound of Pb, Bi or Po can be far wider than the real one, as it is in PbTe and Bi₂Te₃.", "With spin–orbit coupling a gap in r²SCAN+rVV10 is usually too narrow, so it needn't be nearer the real one than the gap without."], "structure": {"cell": {"a": 6.789, "c": 11.605}, "sites": [["Li", "2b", 0, 0, 0], ["Ca", "2c", "1/3", "2/3", 0.25], ["Bi", "2d", "2/3", "1/3", 0.25], ["Cl", "12i", 0, 0.3301, 0.6211]], "relaxed_in": "r²SCAN+rVV10", "starting_structure": "a calculated one from the Alexandria database"}, "values": {"mean_charges_e": {"Li": 0.93, "Ca": 1.59, "Bi": 1.75, "Cl": -0.71}, "mean_basin_volumes_Å3": {"Li": 4.0, "Ca": 12.9, "Bi": 20.2, "Cl": 32.3}}, "ground_state": {"method": "r²SCAN+rVV10", "program": "our DFT code", "energy_above_hull_meV_per_atom": 32, "magnetic_order": "none"}, "run_times": {"this_property": ["Our DFT code, r²SCAN+rVV10 single point with Bader charges (18 atoms, 144 k-points): 22 s on 16 vCPUs (Intel Xeon)."]}}